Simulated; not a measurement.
{"formula": "WMoSe2S2", "space_group": "P-3m1", "property": "Bader charges", "method": {"name": "r²SCAN+rVV10, with Bader's analysis of the density", "program": "our DFT code", "known_error": "In our tests on over 100 crystals, our DFT code's and VASP's mean charges of an element differed by 0.01 e in the median, and by about 0.3 e at most, in perchlorates, where our DFT code's match a calculation with all the electrons."}, "notes": ["A Bader charge is not an oxidation state: in a salt it's usually smaller, and in an alloy it also counts how the atoms share the space.", "Our own script averages the atoms' charges, and gives any maximum of the density on a bond between two like atoms of a non-metal or metalloid to those atoms.", "The values leave out spin–orbit coupling."], "caution": "The crystal's structure or ground state is in some doubt; see the notes after the results.", "structure": {"cell": {"a": 3.232, "c": 25.626}, "sites": [["W", "2d", "1/3", "2/3", 0.1209], ["Mo", "2d", "1/3", "2/3", 0.6291], ["Se", "2d", "1/3", "2/3", 0.3052], ["Se", "2d", "1/3", "2/3", 0.4366], ["S", "2d", "1/3", "2/3", 0.8189], ["S", "2d", "1/3", "2/3", 0.9393]], "relaxed_in": "r²SCAN+rVV10", "starting_structure": "a calculated one from the Alexandria database"}, "values": {"mean_charges_e": {"W": 1.48, "Mo": 1.03, "Se": -0.51, "S": -0.74}, "mean_basin_volumes_Å3": {"W": 13.0, "Mo": 13.4, "Se": 23.2, "S": 21.5}}, "ground_state": {"method": "r²SCAN+rVV10", "program": "our DFT code", "energy_above_hull_meV_per_atom": 13, "magnetic_order": "none"}, "notes_on_the_results": {"notes": ["The remaining notes are on the crystal's structure and ground state.", "The crystal's relaxation began in space group P3m1 with 12 atoms in the primitive cell, and ended within 0.03 Å of the higher symmetry of space group P-3m1.", "At its size, the gap in r²SCAN+rVV10 is typically 20 to 40% too narrow, by our tests, and can be under half the real one."]}, "run_times": {"this_property": ["Our DFT code, r²SCAN+rVV10 single point with Bader charges (12 atoms, 225 k-points): 37 s on 4 vCPUs (AMD EPYC)."]}}